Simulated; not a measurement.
{"formula": "LiPdH2F8", "space_group": "P-1", "property": "refractive index and optical absorption", "method": {"name": "r²SCAN+rVV10 by independent particles, moved to HSE06's gap, without excitons, local fields, phonons or spin–orbit coupling", "program": "dft", "known_error": "We have no test on magnets, and in our tests on 54 other crystals with direct gaps over 1.2 eV, it missed the refractive index measured below the gap by 3% on average."}, "notes": ["The onsets share the error of HSE06's gap. In our one test on a magnet of a 4d or 5d metal HSE06's gap was about 2 eV wider than the measured one, and in 44 magnetic insulators of 3d metals it missed by 0.7 eV on average.", "Coordinates of k are in the reciprocal axes of the conventional cell.", "The remaining notes are on the crystal's structure and ground state.", "Without a U, the gap in r²SCAN+rVV10 of a compound with moments on an open d shell can be several times too narrow.", "r²SCAN+rVV10 can choose the wrong magnetic order, or give one to a crystal that really has none."], "caution": "Some of these results are doubtful; see the notes after them.", "values": {"refractive_index_at_long_wavelengths": 2.08, "electronic_permittivity": 4.42, "refractive_index_at_589_nm": 1.74, "refractive_index_at_589_nm_by_polarisation": {"at 4° from b": 0.73, "at 15° from c": 1.83, "at 14° from a": 2.67}, "birefringence_at_long_wavelengths": 0.7, "birefringence_at_589_nm": 1.939, "abbe_number": null, "onset_of_direct_absorption_at_1_per_μm_eV": 1.7, "onset_above_band_gap_eV": 0.1, "onset_of_direct_absorption_at_10_per_μm_eV": 1.72, "direct_absorption_at_589_nm_per_μm": 18, "efficiency_of_an_ideal_solar_cell_0.5_μm_thick_by_direct_absorption_percent": 23.4}, "structure": {"cell": {"a": 4.465, "b": 4.8, "c": 6.017, "alpha": 81.35, "beta": 89.01, "gamma": 89.14}, "sites": [["Li", "1a", 0, 0, 0], ["Pd", "1b", 0, 0, 0.5], ["H", "2i", 0.2534, 0.4961, 0.8522], ["F", "2i", 0.2344, 0.8225, 0.7463], ["F", "2i", 0.2329, 0.8602, 0.2786], ["F", "2i", 0.2346, 0.3192, 0.474], ["F", "2i", 0.2587, 0.3233, 0.9528]], "relaxed_in": "r²SCAN+rVV10", "starting_structure": "a calculated one from the Alexandria database"}, "ground_state": {"method": "r²SCAN+rVV10", "program": "dft", "energy_above_hull_meV_per_atom": 27, "magnetic_order": "ferromagnetic", "kind_of_order_is_decided_in_this_method": false}, "notes_on_the_results": {"notes": ["Every transition is moved up by 1.45 eV, which makes the least direct gap 1.70 eV, as in HSE06. The band gap in HSE06 is 1.60 eV, and without phonons nothing is absorbed between the two.", "The transition across r²SCAN+rVV10's least direct gap, at the zone-boundary point k = (0.5, 0, 0.5), is forbidden or nearly so: its Kane energy 2|p|²/m is under 0.01 eV. No transition at that point up to 3.0 eV higher has a mean Kane energy of 1 eV. But absorption is strong just above that gap, so the transition across the least direct gap doesn't describe the edge.", "The polarisations' onsets lie close together: their spread, from where one reaches 1 per μm to where all do, is 0.02 eV.", "Up to 9 eV, the mean ε₂, smoothed by 0.1 eV, has peaks of 10 at 1.8 eV, 4.1 at 2.9 eV, 3.6 at 6.6 eV and 7.4 at 7.4 eV.", "Light of 589 nm lies above the direct gap, so the index there is the real part of a complex one, which we haven't tested and which can change fast with the wavelength. The mean index rises by 0.6185 from 656 to 486 nm, for an Abbe number of 1.2, which doesn't count, since the crystal absorbs at or near those wavelengths.", "The mean indices, the absorption, its onsets and the efficiency are from n and k averaged over the three principal polarisations, whose permittivities are the eigenvalues of the complex tensor. The electronic permittivity is the mean of those eigenvalues in the static limit, and so needn't be the mean index squared. At 589 nm the three polarisations have indices of 0.73, 1.83 and 2.65, and coefficients 4πk/λ of 38, 0.60 and 17 per μm. The principal polarisations aren't all linear here, so their indices differ from those of linear ones, which give the birefringence. Where the polarisations differ much, a real film or powder can be far from their mean, depending on its grains' size and orientation. Strong transitions at lower photon energies push at least one polarisation's ε₁ near or below zero there. Local fields and those transitions' lifetimes would move and weaken that resonance, so the values at this wavelength are only rough.", "Sunlight (AM1.5G) offers 25.6 mA/cm² above the band gap of 1.60 eV, of which a film 500 nm thick on a mirror, with no reflection at its front, absorbs 19.7 by direct transitions. With only the radiative loss of a perfect absorber with that gap, a film's efficiency would be 23.4%. That is as uncertain as the absorption near the edge.", "At photon energies where a polarisation has a negative ε₁ and an ε₂ under 0.05, it reflects light and hardly absorbs it, so its k counts as zero in the absorption, the onsets and the efficiency.", "The shift exceeds the gap that it corrects, so the strength of the absorption near the edge is uncertain. Where that absorption is strong, the index is uncertain too, even at long wavelengths. In a magnet one shift for all transitions is crude, and those within an ion's own shell, which colour many such crystals, are missing. Local fields would lower the index and the absorption most for light polarised perpendicular to its chains.", "The remaining notes are on the crystal's structure and ground state.", "The magnetic order is undecided, since the lowest states are too close to rank with confidence."]}, "run_times": {"this_property": ["HSE06 single point with band energies (12 atoms, 64 k-points, bands at 5 k-points, spin-polarised): 32 s on 16 vCPUs (Intel Xeon).", "r²SCAN+rVV10 single point with independent-particle optics (12 atoms, 320 k-points, 80-point k-mesh for the optics, 76 bands, k·p interpolation between the k-points, spin-polarised): 29 s on 16 vCPUs (Intel Xeon).", "r²SCAN+rVV10 single point with independent-particle optics (12 atoms, 320 k-points, 1 k-point for the optics, 20 empty bands, spin-polarised): 61 s on 16 vCPUs (Intel Xeon).", "Together these used 33 vCPU-minutes."]}}